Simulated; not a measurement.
{"formula": "KI", "space_group": "Fm-3m", "property": "the elastic constants, and the bulk, shear and Young's moduli", "method": {"name": "small strains, starting from the crystal as relaxed in r²SCAN+D4", "program": "our DFT code", "run_in": "r²SCAN+D4", "as_run": ["Our DFT code strained the relaxed crystal, in r²SCAN+D4."], "in_general": "The cell is strained slightly along each independent direction, its atoms are relaxed, and the elastic constants are read from the stresses, in the ground state's own method and magnetic order. The moduli are Hill's means for a dense polycrystal at 0 K. They say how a perfect crystal gives at first, and nothing of when it yields or breaks. Our DFT code, VASP or ABINIT gives the forces and stresses, and our own scripts fit the constants to them. Outside our DFT code they also relax the atoms, and they correct VASP's stress for its cutoff."}, "notes": ["Our DFT code strained the relaxed crystal, in r²SCAN+D4."], "caution": "Some of these results are doubtful; see the notes after them.", "values": {"bulk_modulus_in_GPa": 13, "shear_modulus_in_GPa": 7, "Young's_modulus_in_GPa": 18}, "structure": {"cell": {"a": 7.054}, "sites": [["K", "4a", 0, 0, 0], ["I", "4b", 0.5, 0.5, 0.5]], "relaxed_in": "r²SCAN+D4", "starting_structure": "a measured one from the Crystallography Open Database"}, "notes_on_the_results": {"notes": ["Elastic constants in GPa (atoms relaxed under strains of about 1%): C₁₁ = 32.6, C₁₂ = 3.2, C₄₄ = 3.9.", "A polycrystal, by Hill's mean: bulk modulus 13.0 GPa, shear modulus 6.9 GPa, Young's modulus 17.6 GPa, Poisson's ratio 0.27. The crystal is so anisotropic that the mean is only a rough guide, since Reuss's and Voigt's bounds put the shear modulus between 5.6 and 8.2 GPa.", "A scan of these strained cells with the program dftd4 found no sharp step in D4."]}, "run_times": {"this_calculation": ["Our DFT code, r²SCAN+D4 relaxation in a fixed cell for the elastic constants, 3 runs (2 atoms, 6×6×6 k-mesh, 1 step): 4 to 5 s each on 4 vCPUs (Intel Xeon), summing to 13 s.", "dftd4, D4 dispersion coefficients under strain (2 atoms): 1 s on 4 vCPUs (AMD EPYC).", "Together these used 56 vCPU-seconds."]}}